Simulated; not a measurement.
{"film": "amorphous In–Hf oxide (In:Hf = 5:1)", "defect": "one added H", "method": "Plane-wave PAW DFT in our DFT code, at the one k-point (¼, ¼, ¼) and at the film's own fixed lattice. r²SCAN found the structures, with the middle of a smooth cutoff at 330 eV in the searches and then at 540 eV. HSE06, DD-PBE0 and HISS are single points at those structures, at 510 eV. DD-PBE0 has 1/ε∞ = 0.243 of exact exchange, by the film's calculated ε∞, and HISS is a double range-separated hybrid. An even number of electrons was relaxed without spin, and then tested for a lower magnetic state in r²SCAN, but in the hybrids only at saddles with a narrow gap. \"HSE06, relaxed\" is no single point, but has each structure converged again in HSE06. At each charge DFT relaxed starting structures about the site, and for a full shell that stayed there a learned potential proposed more. The lowest form at the site was taken, which needn't be the lowest in the cell. Where hops were searched, it then settled, step by step, into any lower minimum that it reaches with its electrons kept, either over less than 0.2 eV or, if that minimum is no hop away, by a way no higher than its lowest hop. Values are for the settled form unless they say otherwise. H was searched throughout one sphere, of radius 3.5 Å about an O, so its forms lie at different places. At +1 it's a hydroxyl. At −1 it was searched as H⁻ on metal, and separately as a hydroxyl beside two electrons that metals trap within 4.2 Å of the H, and a level takes the lower of those in each method unless it says otherwise. That second search mostly began by drawing two metals together as the O between them made way, or by making room for a lone pair on any Sn, Sb or Ge. It had no learned potential, hops or settling, so how fast its form arises is unknown, and charge 0 wasn't started from it. A formation energy has the Fermi level at the conduction edge, counts O from ½O₂ and H from ½H₂ at rest, and has Kumagai and Oba's correction for a charge's images. A level (q/q′) is the Fermi level at which those charges tie. Levels are counted from the same method's conduction edge in the perfect cell, with its atoms at rest, so a negative one is in the gap and a positive one in the band. A hop moves an O or H by over 1.5 Å to another site, or changes what an H is bonded to. It keeps any trapped electrons at every minimum and saddle on its way, and in r²SCAN has a barrier back of at least 0.15 eV. Its barrier is r²SCAN's highest saddle over the start, with no zero-point energy or correction for images. Where it has several, those within 0.1 eV of that one were tested too, and some lower ones, as where its prefactor is large. Its rate adds the waiting time over any of them that lengthens the wait by a quarter or more in some method. An untested one may still be the slowest. A rate is along that one way, and counts no time in any minimum but the start. A hop's end may fall further. A single hop may be undone, so these aren't the activation energies of diffusion. Rates are from harmonic transition-state theory with quantum modes and no thermal expansion, times Skodje and Truhlar's tunnelling factor for a parabolic barrier. A prefactor is one saddle's rate divided by exp(−barrier/kT), so it includes the zero-point energy, which the barrier leaves out. Every method's rate has r²SCAN's prefactor, in which any other mode within 15 cm⁻¹ of zero counts as 15. A site that has no such form, as one that traps nothing, has no value. A hop is a site's lowest of its sort in r²SCAN, even where the defect would sooner ionise. A site has no value where none of that sort was converged, and may have none where its search suggests a lower one, so those that have one needn't be typical. Nor has it one in a method in which the hop is shallow, with a filled level at its start or a counted saddle over the conduction edge or within 0.3 eV of it. Two sites of a cell that give the same values, as where they lead to one form, count once. Each quantity is over the sites that have it in all the methods shown, and a method that lacks over a fifth of its sites isn't shown. Sites are grouped by the metals about the vacant site, the hydroxyl's O or the hydride, and for a level about the O that was taken out.", "film's_making": "The film is modelled by 6 cubic and periodic cells of 155 atoms, with no surface and no hydrogen of their own. They're fully oxidised (In at +3, Hf at +4), so no cation dopes them, and they have no carriers. A learned potential cooled each from a melt, at 30 K/ps from 1,900 to 700 K, at no pressure. Its cations began mixed at random, and cells so small can't show whether they would separate. 5 more of this film's cells were dropped for beginning to crystallise. r²SCAN relaxed the cells to zero pressure, though a cube keeps a shear stress, mostly of 1 to 2 GPa, and aged them: it put a vacancy (neutral, and +2) or a proton at each O, or a hydride beside each metal atom, relaxed, undid that and relaxed again, and kept forms that were over 0.04 eV lower with no O–O or metal–metal bond. A wider search can still find lower ones. A sputtered or ALD film isn't made so, and its structure may differ.", "known_errors": {"levels": "A random sample of defects was repeated, across some tens of amorphous oxides of In or Sn with various other cations. At the same structures, 34 r²SCAN levels differed in VASP by 0.03 eV, and 70 formation energies by 0.05 (root mean squares; 2 and 4% of the gap). From each method's conduction edge, 136 levels lay on average 0.53 eV higher in r²SCAN than in the RPA with G₀W₀'s edge, and 0.38 higher in HSE06 (20 and 14% of G₀W₀'s gap). DD-PBE0's and HISS's differed from the RPA's by 2 and 4% of it (root mean squares), though their gaps are 19 and 23% wider. None of those was a one-electron level, or that of a hydroxyl's own search. At 16 sites in ten oxides with other cations than In, Ga and Zn, about 50% more starts were added to r²SCAN's search for a hydroxyl at −1. Fourteen kept their energy within 0.05 eV. One came out 0.09 eV higher, and one 0.74 lower, which lowers its level by about a third of r²SCAN's gap. The following tests are of the same methods in amorphous In–Ga–Zn oxides. At 34 sites r²SCAN's search was repeated with twice the effort and another seed. Of their 60 forms, 49 kept their energy within 0.05 eV. Seven came out lower, by up to 0.4 eV (about 30% of r²SCAN's gap), and four higher, by up to 0.75. Forms in five compositions were relaxed again in cells eight times as large, in r²SCAN at the lower cutoff and with no new search. Some bare vacancies then gave their electrons to the band, and fell by 0.4 to 1.5 eV (30% of r²SCAN's gap or more), so the small cell can hold forms that a film wouldn't. They were all three neutral ones whose filled level lay within 0.3 eV of the conduction edge, three of 13 from there to 0.7, and seven of nine at +1 within 0.6, but none of 13 deeper forms. With electrons kept at the defect, 39 levels moved by 0.05 eV (root mean square; 4% of that gap), and 81 formation energies by 0.06, but 20 others, in which more than five atoms move over 0.5 Å, by 0.18 (15%). Those tests were made before the hydroxyl was searched at −1. With about twice the starts its energy stayed within 0.05 eV at 17 of 24 sites, fell at six, by up to 0.3 eV (about 25% of r²SCAN's gap), and rose at one, by 0.4. A site then also starts from the whole cell's other minima, which lowered about one in eight, by a median of 0.3 eV and up to 1.2. Others may be missed by as much. In cells eight times as large, 20 forms with two electrons trapped beside one H were relaxed again too. Five of the nine whose filled level lay over r²SCAN's conduction edge or within 0.3 eV of it gave them to the band, but none of 11 deeper ones. With their electrons kept, their levels moved by 0.05 eV (root mean square; 3% of r²SCAN's gap). With the hydroxyl, 13 r²SCAN levels differed in VASP by 0.02 eV (2% of the gap), and 11 lay on average 0.57 eV over the RPA's, HSE06's 0.36 over, DD-PBE0's 0.04 under and HISS's 0.06 over (19, 12, 1 and 2% of G₀W₀'s gap). The correction for images puts its whole charge at the H, which by a model of two point charges lowers its level by about 0.02 eV.", "hops": "A random sample of defects was repeated, across some tens of amorphous oxides of In or Sn with various other cations. At the same structures, 55 r²SCAN barriers differed in VASP by 0.04 eV (root mean square; 5% of their mean). Against the RPA at the same structures, 227 barriers differed by 14% of their mean in r²SCAN, 8% in HSE06, 7% in DD-PBE0 and 18% in HISS (root mean squares). On average r²SCAN's were 7% lower, and HISS's 7% higher. The following tests are of the same methods in amorphous In–Ga–Zn oxides, and not in this film. At 34 sites r²SCAN's search was repeated with twice the effort and another seed. Of their 50 lowest barriers, 37 stayed within 0.05 eV. The rest moved by a median of 24%, and three several-fold, mostly as the defect began in another form. At the full cutoff and with opposite finite differences, 12 hops' r²SCAN prefactors moved by 0.08 of a decade (root mean square; 20%), but the harmonic approximation itself wasn't tested. Converged again in cells eight times as large, in r²SCAN at the lower cutoff, 61 barriers moved by 0.10 eV (root mean square; 12% of their mean), and most where the defect rearranges the film widely. Nine more had saddles whose filled level lay over r²SCAN's conduction edge or within 0.3 eV of it, and at least four of those ionised. Even with their electrons kept at the defect, the nine fell by 25% on average (17% in HSE06 at those structures), and two by over 75%. "}, "lab_check": {"levels": "Nothing that this method gives for defects in this film has been checked against measurements. Against six measured amorphous oxides with Sn or Mg, HSE06's gaps were on average 31% too narrow, and HISS's and DD-PBE0's 12 and 15% off (root mean squares). What follows is of the same method in oxides of In, Ga and Zn alone. We found no measured thermodynamic level or formation energy of this defect in an amorphous film, so those and their trends with composition are unchecked. r²SCAN and HSE06 make H a shallow donor in crystalline ZnO, In₂O₃ and β-Ga₂O₃, as H or muonium is observed to be, while DD-PBE0 and HISS put its (+1/−1) level 0.3 eV under β-Ga₂O₃'s conduction edge. In dense amorphous InGaZnO₄ each method makes the lowest H⁺ stabler than the lowest H⁻ up to the conduction edge, in all eight cells, and in HSE06 no neutral atom was stable at any of 58 sites, as measured carriers and muons imply. A hydroxyl beside two trapped electrons, which was searched after that check, is stabler than the cell's lowest H⁺ at the edge in one of them in DD-PBE0 and HISS, and in none in r²SCAN or HSE06. With no bar set, H⁻'s filled level there (at the 50 or so sites where it stood out from the valence band) was on average 27% shallower in HSE06 than a measured state that grows with H but may be OH's, and 3 to 6% deeper in HISS and DD-PBE0. Five of hydrogen's harmonic wavenumbers in crystalline ZnO and In₂O₃ were 5.3% from measured ones in r²SCAN (root mean square, with the stretches' anharmonicity taken out), which just misses our bar of 5%. HSE06's gap of amorphous InGaZnO₄ is 21% under measured ones, and DD-PBE0's and HISS's are 8 to 9% over.", "hops": "Nothing that this method gives for defects in this film has been checked against measurements. Against six measured amorphous oxides with Sn or Mg, HSE06's gaps were on average 31% too narrow, and HISS's and DD-PBE0's 12 and 15% off (root mean squares). What follows is of the same method in oxides of In, Ga and Zn alone. We found no measurement of single hops in a film, or of H⁻'s, so only H⁺'s long-range diffusion was tested. For H⁺ in crystalline In₂O₃, HSE06's diffusivity at 450 °C was 6 times the measured one, within our bar of 30 times, but its activation energy was 44% (0.21 eV) too high, which misses our bar of 25%. In amorphous InGaZnO₄, HSE06's diffusivity (a geometric mean of eight cells) was off from four measured ones by a factor of 12 (from the logarithms' root mean square), within the bar of 30, being about 12 times too low at 100 °C and 19 times too high at 400. Its activation energy was 54% (0.44 eV) over the slope through those four, which misses the bar of 25%, and the other methods' were 46 to 68% over. The search was widened after the first comparison, in which HSE06 had a factor of 14 and 61%. The four are from one study, by way of a later paper's figure, of films rich in H whose ratio we took to be 1:1:1, and don't lie on one line: deuterium's slope up to 200 °C is 0.89 eV, and H's from 300 °C is 1.29. In crystalline ZnO, where we set no bar as measured slopes disagree, HSE06's diffusivity at 300 °C was about 85 times two measured ones, which traps may lower. Models of films' anneals and transistors' drift that were built on like calculations have missed their tests against measurements."}, "density_g/cm³": 7.47, "sites": "18 in 6 cells, each chosen at random, apart from its cell's others", "mean_gap_eV": {"r²SCAN": 1.59, "HSE06": 2.52, "DD-PBE0": 3.16, "HISS": 3.42, "HSE06, relaxed": 2.58}, "sites_that_trap_no_further_electrons_in_r²SCAN,_which_alone_searched_them": 0, "other_sites_by_their_stable_charge_at_the_conduction_edge,_before_any_hop": {"r²SCAN": {"+1": 18}, "HSE06": {"+1": 18}, "DD-PBE0": {"+1": 17, "−1": 1}, "HISS": {"+1": 17, "−1": 1}, "HSE06, relaxed": {"+1": 16}}, "sites_whose_lowest_way_out_found_in_r²SCAN_is_to_ionise,_by_charge": {"−1": 7}, "the level (+1/−1) from the conduction edge, in eV": {"sites": 16, "mean": {"r²SCAN": 0.83, "HSE06": 0.68, "DD-PBE0": 0.38, "HISS": 0.39, "HSE06, relaxed": 0.64}, "standard_deviation": {"r²SCAN": 0.26, "HSE06": 0.25, "DD-PBE0": 0.25, "HISS": 0.24, "HSE06, relaxed": 0.25}, "least": {"r²SCAN": 0.22, "HSE06": 0.11, "DD-PBE0": -0.19, "HISS": -0.12, "HSE06, relaxed": 0.09}, "most": {"r²SCAN": 1.19, "HSE06": 1.04, "DD-PBE0": 0.75, "HISS": 0.83, "HSE06, relaxed": 1.0}, "note": "At 5 of those 16 sites it rests on a form that is shallow in r²SCAN, with a filled level over the conduction edge or within 0.3 eV of it, and half or more of such forms ionised in a larger cell of an In–Ga–Zn oxide."}, "the level (+1/−1) from the conduction edge once each charge has made the most downhill of its lowest few hops, if any, in eV": {"sites": 17, "mean": {"r²SCAN": 0.78, "HSE06": 0.64, "DD-PBE0": 0.34, "HISS": 0.35, "HSE06, relaxed": 0.59}, "standard_deviation": {"r²SCAN": 0.24, "HSE06": 0.24, "DD-PBE0": 0.24, "HISS": 0.23, "HSE06, relaxed": 0.24}, "least": {"r²SCAN": 0.22, "HSE06": 0.11, "DD-PBE0": -0.19, "HISS": -0.12, "HSE06, relaxed": 0.09}, "most": {"r²SCAN": 1.19, "HSE06": 1.04, "DD-PBE0": 0.75, "HISS": 0.83, "HSE06, relaxed": 1.0}, "note": "At 5 of those 17 sites it rests on a form that is shallow in r²SCAN, with a filled level over the conduction edge or within 0.3 eV of it, and half or more of such forms ionised in a larger cell of an In–Ga–Zn oxide."}, "the formation energy at charge +1, in eV": {"sites": 15, "mean": {"r²SCAN": -0.81, "HSE06": -0.72, "DD-PBE0": -0.43, "HISS": -0.44, "HSE06, relaxed": -0.69}, "standard_deviation": {"r²SCAN": 0.14, "HSE06": 0.16, "DD-PBE0": 0.16, "HISS": 0.2, "HSE06, relaxed": 0.17}, "least": {"r²SCAN": -1.03, "HSE06": -0.97, "DD-PBE0": -0.68, "HISS": -0.79, "HSE06, relaxed": -0.93}, "most": {"r²SCAN": -0.6, "HSE06": -0.42, "DD-PBE0": -0.13, "HISS": -0.04, "HSE06, relaxed": -0.36}, "HSE06's_mean_by_the_metals": {"In2Hf": "-0.83 at 3 sites", "In3": "-0.73 at 9 sites"}}, "the formation energy at charge −1, in eV": {"sites": 18, "mean": {"r²SCAN": 0.84, "HSE06": 0.63, "DD-PBE0": 0.34, "HISS": 0.34, "HSE06, relaxed": 0.58}, "standard_deviation": {"r²SCAN": 0.49, "HSE06": 0.49, "DD-PBE0": 0.5, "HISS": 0.47, "HSE06, relaxed": 0.49}, "least": {"r²SCAN": -0.3, "HSE06": -0.42, "DD-PBE0": -0.73, "HISS": -0.62, "HSE06, relaxed": -0.46}, "most": {"r²SCAN": 1.65, "HSE06": 1.54, "DD-PBE0": 1.25, "HISS": 1.28, "HSE06, relaxed": 1.47}, "note": "At 5 of those 18 sites it rests on a form that is shallow in r²SCAN, with a filled level over the conduction edge or within 0.3 eV of it, and half or more of such forms ionised in a larger cell of an In–Ga–Zn oxide."}, "the highest filled Kohn–Sham level with over 8% on H, where that is near or over the valence edge, at charge −1, from the conduction edge, in eV": {"sites": 12, "mean": {"r²SCAN": -1.25, "HSE06": -2.04, "DD-PBE0": -2.68, "HISS": -2.84, "HSE06, relaxed": -2.09}, "standard_deviation": {"r²SCAN": 0.16, "HSE06": 0.17, "DD-PBE0": 0.17, "HISS": 0.18, "HSE06, relaxed": 0.18}, "least": {"r²SCAN": -1.6, "HSE06": -2.39, "DD-PBE0": -3.02, "HISS": -3.21, "HSE06, relaxed": -2.44}, "most": {"r²SCAN": -1.09, "HSE06": -1.83, "DD-PBE0": -2.47, "HISS": -2.6, "HSE06, relaxed": -1.83}, "note": "It leaves out any site whose level is buried in the valence band in one of these methods, and so may be too shallow."}, "the trapped electrons' Kohn–Sham level, where it's the highest filled one, at charge −1, from the conduction edge, in eV": {"sites": 18, "mean": {"r²SCAN": -0.39, "HSE06": -0.89, "DD-PBE0": -1.51, "HISS": -1.35, "HSE06, relaxed": -1.02}, "standard_deviation": {"r²SCAN": 0.25, "HSE06": 0.31, "DD-PBE0": 0.32, "HISS": 0.38, "HSE06, relaxed": 0.25}, "least": {"r²SCAN": -0.88, "HSE06": -1.47, "DD-PBE0": -2.1, "HISS": -2.06, "HSE06, relaxed": -1.52}, "most": {"r²SCAN": -0.05, "HSE06": -0.48, "DD-PBE0": -1.08, "HISS": -0.82, "HSE06, relaxed": -0.68}, "note": "It leaves out any site whose level is buried in the valence band in one of these methods, and so may be too shallow. At 8 of those 18 sites it rests on a form that is shallow in r²SCAN, with a filled level over the conduction edge or within 0.3 eV of it, and half or more of such forms ionised in a larger cell of an In–Ga–Zn oxide."}, "the level (+1/−1) from the conduction edge with H⁻ alone at −1, in eV": {"sites": 18, "mean": {"r²SCAN": 1.03, "HSE06": 0.9, "DD-PBE0": 0.61, "HISS": 0.55}, "standard_deviation": {"r²SCAN": 0.19, "HSE06": 0.19, "DD-PBE0": 0.19, "HISS": 0.2}, "least": {"r²SCAN": 0.58, "HSE06": 0.52, "DD-PBE0": 0.22, "HISS": 0.23}, "most": {"r²SCAN": 1.37, "HSE06": 1.23, "DD-PBE0": 0.94, "HISS": 0.83}}, "the formation energy at charge −1 with H⁻ alone, in eV": {"sites": 15, "mean": {"r²SCAN": 1.27, "HSE06": 1.12, "DD-PBE0": 0.83, "HISS": 0.71, "HSE06, relaxed": 1.09}, "standard_deviation": {"r²SCAN": 0.34, "HSE06": 0.32, "DD-PBE0": 0.32, "HISS": 0.34, "HSE06, relaxed": 0.32}, "least": {"r²SCAN": 0.41, "HSE06": 0.4, "DD-PBE0": 0.09, "HISS": 0.14, "HSE06, relaxed": 0.37}, "most": {"r²SCAN": 1.8, "HSE06": 1.59, "DD-PBE0": 1.29, "HISS": 1.28, "HSE06, relaxed": 1.54}}, "the energy at charge −1 of the hydroxyl beside trapped electrons, over H⁻'s, in eV": {"sites": 15, "mean": {"r²SCAN": -0.42, "HSE06": -0.49, "DD-PBE0": -0.48, "HISS": -0.32, "HSE06, relaxed": -0.49}, "standard_deviation": {"r²SCAN": 0.43, "HSE06": 0.42, "DD-PBE0": 0.42, "HISS": 0.48, "HSE06, relaxed": 0.42}, "least": {"r²SCAN": -1.24, "HSE06": -1.19, "DD-PBE0": -1.2, "HISS": -1.1, "HSE06, relaxed": -1.19}, "most": {"r²SCAN": 0.18, "HSE06": 0.14, "DD-PBE0": 0.15, "HISS": 0.39, "HSE06, relaxed": 0.13}, "note": "At 8 of those 15 sites it rests on a form that is shallow in r²SCAN, with a filled level over the conduction edge or within 0.3 eV of it, and half or more of such forms ionised in a larger cell of an In–Ga–Zn oxide."}, "the barrier of the lowest hop found at charge +1 (the proton moves to another O), in eV": {"sites": 13, "mean": {"r²SCAN": 0.67, "HSE06": 0.7, "DD-PBE0": 0.7, "HISS": 0.75, "HSE06, relaxed": 0.7}, "standard_deviation": {"r²SCAN": 0.26, "HSE06": 0.29, "DD-PBE0": 0.28, "HISS": 0.33, "HSE06, relaxed": 0.29}, "least": {"r²SCAN": 0.28, "HSE06": 0.27, "DD-PBE0": 0.27, "HISS": 0.24, "HSE06, relaxed": 0.27}, "most": {"r²SCAN": 1.05, "HSE06": 1.05, "DD-PBE0": 1.06, "HISS": 1.18, "HSE06, relaxed": 1.06}, "HSE06's_mean_by_the_metals": {"In2Hf": "0.96 at 3 sites", "In3": "0.69 at 7 sites"}}, "log10 of the rate per second of the lowest hop found at charge +1 (the proton moves to another O), at 100 °C": {"sites": 13, "mean": {"r²SCAN": 4.7, "HSE06": 4.4, "DD-PBE0": 4.4, "HISS": 3.6, "HSE06, relaxed": 4.4}, "standard_deviation": {"r²SCAN": 3.0, "HSE06": 3.3, "DD-PBE0": 3.3, "HISS": 4.0, "HSE06, relaxed": 3.4}}, "log10 of the rate per second of the lowest hop found at charge +1 (the proton moves to another O), at 250 °C": {"sites": 13, "mean": {"r²SCAN": 7.0, "HSE06": 6.8, "DD-PBE0": 6.8, "HISS": 6.3, "HSE06, relaxed": 6.8}, "standard_deviation": {"r²SCAN": 2.1, "HSE06": 2.3, "DD-PBE0": 2.3, "HISS": 2.8, "HSE06, relaxed": 2.4}}, "log10 of the rate per second of the lowest hop found at charge +1 (the proton moves to another O), at 400 °C": {"sites": 13, "mean": {"r²SCAN": 8.3, "HSE06": 8.2, "DD-PBE0": 8.1, "HISS": 7.7, "HSE06, relaxed": 8.1}, "standard_deviation": {"r²SCAN": 1.6, "HSE06": 1.8, "DD-PBE0": 1.8, "HISS": 2.2, "HSE06, relaxed": 1.8}}, "the barrier of the lowest hop found at charge −1 (H moves among the metals), in eV": {"sites": 13, "mean": {"r²SCAN": 0.92, "HSE06": 0.92, "DD-PBE0": 0.92, "HISS": 0.98, "HSE06, relaxed": 0.91}, "standard_deviation": {"r²SCAN": 0.34, "HSE06": 0.35, "DD-PBE0": 0.35, "HISS": 0.41, "HSE06, relaxed": 0.34}, "least": {"r²SCAN": 0.45, "HSE06": 0.46, "DD-PBE0": 0.46, "HISS": 0.43, "HSE06, relaxed": 0.47}, "most": {"r²SCAN": 1.54, "HSE06": 1.52, "DD-PBE0": 1.52, "HISS": 1.62, "HSE06, relaxed": 1.45}, "note": "In r²SCAN the defect would probably ionise first at 6 of them."}, "log10 of the rate per second of the lowest hop found at charge −1 (H moves among the metals), at 100 °C": {"sites": 13, "mean": {"r²SCAN": 1.0, "HSE06": 1.1, "DD-PBE0": 1.1, "HISS": 0.2, "HSE06, relaxed": 1.2}, "standard_deviation": {"r²SCAN": 4.4, "HSE06": 4.3, "DD-PBE0": 4.3, "HISS": 5.0, "HSE06, relaxed": 4.1}}, "log10 of the rate per second of the lowest hop found at charge −1 (H moves among the metals), at 250 °C": {"sites": 13, "mean": {"r²SCAN": 4.6, "HSE06": 4.6, "DD-PBE0": 4.6, "HISS": 4.0, "HSE06, relaxed": 4.7}, "standard_deviation": {"r²SCAN": 3.1, "HSE06": 3.0, "DD-PBE0": 3.0, "HISS": 3.5, "HSE06, relaxed": 2.9}}, "log10 of the rate per second of the lowest hop found at charge −1 (H moves among the metals), at 400 °C": {"sites": 13, "mean": {"r²SCAN": 6.5, "HSE06": 6.6, "DD-PBE0": 6.6, "HISS": 6.1, "HSE06, relaxed": 6.6}, "standard_deviation": {"r²SCAN": 2.4, "HSE06": 2.3, "DD-PBE0": 2.3, "HISS": 2.6, "HSE06, relaxed": 2.2}}, "the barrier of the lowest hop found at charge −1 (from H on metal to a hydroxyl), in eV": {"sites": 7, "mean": {"HSE06": 0.86, "DD-PBE0": 0.87, "HISS": 1.07, "HSE06, relaxed": 0.86}, "standard_deviation": {"HSE06": 0.28, "DD-PBE0": 0.28, "HISS": 0.32, "HSE06, relaxed": 0.27}, "least": {"HSE06": 0.5, "DD-PBE0": 0.51, "HISS": 0.61, "HSE06, relaxed": 0.5}, "most": {"HSE06": 1.19, "DD-PBE0": 1.2, "HISS": 1.41, "HSE06, relaxed": 1.19}, "note": "In r²SCAN the defect would probably ionise first at 2 of them, and the hop is shallow at 2 of them, where a larger cell would probably lower its barrier."}, "log10 of the rate per second of the lowest hop found at charge −1 (from H on metal to a hydroxyl), at 100 °C": {"sites": 7, "mean": {"HSE06": 2.7, "DD-PBE0": 2.6, "HISS": -0.1, "HSE06, relaxed": 2.7}, "standard_deviation": {"HSE06": 3.2, "DD-PBE0": 3.2, "HISS": 3.8, "HSE06, relaxed": 3.2}}, "log10 of the rate per second of the lowest hop found at charge −1 (from H on metal to a hydroxyl), at 250 °C": {"sites": 7, "mean": {"HSE06": 5.6, "DD-PBE0": 5.5, "HISS": 3.6, "HSE06, relaxed": 5.6}, "standard_deviation": {"HSE06": 2.3, "DD-PBE0": 2.3, "HISS": 2.7, "HSE06, relaxed": 2.2}}, "log10 of the rate per second of the lowest hop found at charge −1 (from H on metal to a hydroxyl), at 400 °C": {"sites": 7, "mean": {"HSE06": 7.2, "DD-PBE0": 7.2, "HISS": 5.7, "HSE06, relaxed": 7.2}, "standard_deviation": {"HSE06": 1.7, "DD-PBE0": 1.7, "HISS": 2.0, "HSE06, relaxed": 1.7}}}